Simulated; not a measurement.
{"formula": "Zr2Fe3Si", "space_group": "P6_3/mmc", "property": "dilute substitutional solute", "of": {"solute": "P"}, "method": {"name": "r²SCAN supercell, relaxed in a fixed cell and corrected for its strain", "program": "dft", "known_error": "In pure non-magnetic metals, plain r²SCAN missed 22 measured heats of solution by 0.13 eV on average and up to 0.5, 32 changes of volume by 0.6 Å³ and up to 3.8, with transition metals' the worst, and 18 bindings with a vacancy by 0.07 eV and up to 0.2, and all three heats at saturation were 0.3 to 0.7 eV too high; no compound was checked; no magnet was checked in this functional."}, "notes": ["The remaining notes are on the crystal's structure and ground state.", "r²SCAN can give a metal moments that are too large, or that the real one lacks, and can choose the wrong order."], "structure": {"cell": {"a": 4.982, "c": 8.166}, "sites": [["Zr", "4f", "1/3", "2/3", 0.0631], ["Fe", "6h", 0.8307, 0.6614, 0.25], ["Si", "2a", 0, 0, 0]], "relaxed_in": "r²SCAN", "starting_structure": "a calculated one from the Materials Project"}, "values": {"replaces": "Si", "heat_of_solution_from_its_element_eV": -2.0, "chemical_potential_of_the_replaced_atom_for_that_heat_from_its_element_eV": -1.6, "heat_of_solution_at_saturation_eV": 0.68, "change_of_volume_Å3_per_solute_atom": -1.1}, "ground_state": {"method": "r²SCAN", "program": "dft", "energy_above_hull_meV_per_atom": 0, "magnetic_order": "ferrimagnetic"}, "notes_on_the_results": {"notes": ["One atom of P took the place of one of Si or Fe or Zr in a ferrimagnetic supercell of 48 atoms that repeats every 9.6 Å, and the atoms were relaxed in the fixed cell. Each of three unlike sites was calculated.", "Its heat of solution on Si is −2.00 eV, counted from black P (space group Cmce; measured enthalpies usually start from red P or else from white P, which lies higher), so dissolving it gives off heat. That is for the growth of the host that favours the solute most, with a chemical potential, counted from the element at 0 K, of −1.60 eV for Si, in equilibrium with solid ZrFe₂ from the Materials Project and solid Zr₃Si₂ from the Materials Project. The heat would be −0.64 eV on Fe and 0.65 eV on Zr, in the growth that favours each. So those differences needn't be site preferences. The P prefers the site of Si to that of Fe by 1.36 eV where the host is grown poorest in Si or Fe, and the site of Si to that of Fe by 1.31 eV where it is poorest in Zr. At saturation the heat on Si is 0.68 eV, with chemical potentials, counted from the elements at 0 K, of −2.59 eV for P and −1.51 eV for Si, in equilibrium with solid ZrFeSi from the Materials Project, solid ZrFe₅ (structure by analogy) and solid Zr₃P₂ (structure by analogy). That heat depends on how stable solid ZrFe₅ and solid Zr₃P₂ really are, for which only a predicted structure was used. The higher the heat at saturation, the less dissolves.", "With the P on Si, relaxing moves the nearest atoms: 6 Fe by under 0.01 Å; 6 Zr by 0.01 Å inwards. The P stays on the site, and as nearest neighbours has 6 Fe at 2.51 Å and 6 Zr at 2.92 Å. By the cell's stress and the host's bulk modulus, each atom of P would shrink the crystal by 1.1 Å³, or 8% of a mean atom's volume. The P has next to no moment. It changes the crystal's net moment by +0.66 μB.", "On Fe the P would change the volume by +1.0 Å³, has next to no moment, and has 4 Fe at 2.35 to 2.62 Å, 2 Si at 2.74 Å and 6 Zr at 2.89 to 2.92 Å. On Zr it would change the volume by −1.8 Å³, ends 0.57 Å off the site, has a moment of 0.12 μB along the host's, and has 4 Zr at 2.57 to 3.04 Å and 6 Fe at 2.64 to 2.67 Å.", "No site between the atoms was calculated. Each cell was relaxed again after the P had been pushed 0.3 Å off its place, so that no symmetry could hold it. That gained no more than 0.02 eV. A lower form may still have been missed. Zero-point motion and the entropy of vibrations are left out."]}, "run_times": {"this_property": ["Choice of a supercell: 3 s on 16 vCPUs (AMD EPYC).", "r²SCAN single point (12 atoms, 864 k-points, spin-polarised): 66 s on 4 vCPUs (AMD EPYC 9R45).", "r²SCAN single point, 5 runs (spin-polarised): from 27 s (12 atoms, 864 k-points) to 5.5 min (48 atoms, 6×6×6 k-mesh) on 16 vCPUs (AMD EPYC), summing to 14 min.", "r²SCAN relaxation in a fixed cell, 9 runs (48 atoms, 3×3×3 k-mesh, spin-polarised): from 37 s (3 steps) to 2.2 min (5 steps) on 16 vCPUs (AMD EPYC), summing to 13 min.", "Together these used 7.2 vCPU-hours.", "Its runs, timed or not, include those on the perfect crystal, but not any shared ones behind its elements' energies and its competing phases."]}}